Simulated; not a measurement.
{"formula": "BiZnInS4", "space_group": "Imma", "property": "Seebeck coefficient against doping and temperature", "of": {"carriers": "holes"}, "method": {"name": "Boltzmann equation at a constant relaxation time, on r²SCAN's bands with spin–orbit coupling", "program": "The DFT code and BoltzTraP2 26.3.1", "known_error": "In our tests on 18 doped crystals with gaps under 1 eV in r²SCAN, it missed 76 measured coefficients by 24 μV/K in the median, and nine in ten by under 100."}, "notes": ["BoltzTraP2 interpolated the bands from 410 k-points that symmetry leaves distinct, and misses further points near the edges by about 1 meV.", "Each mass is that of one parabolic band with as many holes and the same conductivity or Seebeck coefficient. Those are of the holes alone, and count the undoped crystal's own among them.", "The values without an axis are for grains of all orientations side by side.", "While one sign of carrier conducts, the coefficient depends on how the relaxation time changes with energy, and not on its length. The second set of values has scattering in proportion to the density of states, which in doped crystals missed measurements by more, nearly always falling short, and sometimes had the wrong sign.", "The highest power factor is sought among the dopings of 10¹⁷ to 10²¹ per cm³ that give the coefficient the carriers' own sign, and leave the Fermi level within 0.5 eV of the gap.", "Doping only moves the Fermi level in the static crystal's bands, which is crude at 10²¹ per cm³. Phonon drag and polarons are left out, and whether the crystal can be so doped or so heated isn't calculated."], "caution": "Some of these results are doubtful; see the notes after them.", "structure": {"cell": {"a": 7.667, "b": 7.771, "c": 10.941}, "sites": [["Bi", "4c", 0.25, 0.25, 0.25], ["Zn", "4e", 0, 0.25, 0.6277], ["In", "4a", 0, 0, 0], ["S", "8h", 0, 0.0084, 0.7586], ["S", "8i", 0.2382, 0.25, 0.9949]], "relaxed_in": "r²SCAN", "starting_structure": "a calculated one from the Alexandria database"}, "values": {"net_doping_per_cm3": [1e+18, 1e+19, 1e+20, 1e+21], "seebeck_coefficient_microvolt_per_K": {"300 K": [646, 449, 260, 88], "600 K": [724, 531, 334, 144], "900 K": [39, 540, 369, 173]}, "seebeck_coefficient_with_scattering_by_density_of_states_microvolt_per_K": {"300 K": [513, 319, 155, 66], "600 K": [471, 464, 277, 125], "900 K": [-465, -14, 331, 165]}, "seebeck_coefficient_by_axis_microvolt_per_K": {"a": {"300 K": [660, 462, 266, 70], "600 K": [710, 520, 322, 127], "900 K": [-86, 515, 356, 161]}, "b": {"300 K": [680, 482, 283, 97], "600 K": [738, 544, 346, 150], "900 K": [160, 554, 375, 176]}, "c": {"300 K": [597, 401, 224, 96], "600 K": [716, 523, 328, 151], "900 K": [46, 543, 373, 181]}}, "conductivity_over_relaxation_time_1e18_per_ohm_m_s": {"300 K": [0.031, 0.31, 3.0, 26], "600 K": [0.026, 0.26, 2.6, 24], "900 K": [0.069, 0.24, 2.3, 22]}, "conductivity_over_relaxation_time_by_axis_1e18_per_ohm_m_s": {"a": {"300 K": [0.029, 0.29, 2.9, 25], "600 K": [0.024, 0.24, 2.4, 21], "900 K": [0.077, 0.21, 2.0, 18]}, "b": {"300 K": [0.033, 0.33, 3.5, 34], "600 K": [0.033, 0.33, 3.3, 32], "900 K": [0.077, 0.32, 3.1, 30]}, "c": {"300 K": [0.031, 0.31, 2.7, 19], "600 K": [0.021, 0.21, 2.1, 18], "900 K": [0.055, 0.19, 1.9, 18]}}, "undoped_seebeck_coefficient_microvolt_per_K": {"600 K": -374, "900 K": -261}, "undoped_seebeck_coefficient_with_scattering_by_density_of_states_microvolt_per_K": {"600 K": -652, "900 K": -427}, "undoped_seebeck_coefficient_by_axis_microvolt_per_K": {"a": {"600 K": -462, "900 K": -326}, "b": {"600 K": -281, "900 K": -180}, "c": {"600 K": -355, "900 K": -264}}, "undoped_conductivity_over_relaxation_time_1e18_per_ohm_m_s": {"600 K": 0.0038, "900 K": 0.089}, "undoped_conductivity_over_relaxation_time_by_axis_1e18_per_ohm_m_s": {"a": {"600 K": 0.0047, "900 K": 0.11}, "b": {"600 K": 0.0038, "900 K": 0.089}, "c": {"600 K": 0.0028, "900 K": 0.069}}, "undoped_carriers_of_each_sign_per_cm3": {"600 K": 2.8e+16, "900 K": 7e+17}, "fermi_level_below_the_valence_band_top_eV": {"300 K": [-0.11, -0.05, 0.01, 0.11], "600 K": [-0.3, -0.18, -0.06, 0.09], "900 K": [-0.48, -0.33, -0.15, 0.06]}, "conductivity_mass_in_electron_masses": {"300 K": [0.91, 0.91, 0.93, 1.1], "600 K": [1.1, 1.1, 1.1, 1.2], "900 K": [1.2, 1.2, 1.2, 1.3]}, "seebeck_mass_in_electron_masses": {"300 K": [3.3, 3.3, 3.4, 3.1], "600 K": [3.1, 3.1, 3.1, 2.9], "900 K": [2.7, 2.7, 2.7, 2.5]}, "highest_power_factor_over_relaxation_time_1e10_W_per_m_K2_s": {"300 K": 27, "600 K": 50, "900 K": 65}, "doping_at_that_power_factor_per_cm3": {"300 K": 4e+20, "600 K": 7e+20, "900 K": 9e+20}, "seebeck_coefficient_at_that_power_factor_microvolt_per_K": {"300 K": 160, "600 K": 171, "900 K": 180}, "gap_of_these_bands_eV": 0.79}, "ground_state": {"method": "r²SCAN", "program": "dft", "energy_above_hull_meV_per_atom": 71, "magnetic_order": "none"}, "notes_on_the_results": {"notes": ["The undoped crystal's own electrons and holes change the coefficient by 10 μV/K or more up to 10¹⁹ per cm³ at 900 K, and the second set's often at heavier doping and lower temperature too. Those values hang on the gap, and on giving electrons and holes the same relaxation time. r²SCAN usually makes a gap too narrow. HSE06 gives these bands a gap of 1.20 eV.", "The bands have a gap of 0.79 eV, against a gap of 0.82 eV without spin–orbit coupling.", "Within 0.3 eV of their top, the valence bands have maxima at the zone-boundary point k = (0, 0, 1) (one valley) and at a point near k = (0.26, 0.57, 0) (4 valleys, 0.04 eV lower). Here k is in the reciprocal axes of the conventional cell. Valleys with a barrier of under 15 meV between them count as one.", "The undoped values hang on the gap, and the coefficient above all on the assumption that electrons and holes have the same relaxation time. At 600 K they hold only for a perfect crystal, since a real one's defects can outnumber so few carriers. At 300 K the gap is too wide for the sums to give them.", "The remaining notes are on the crystal's structure and ground state.", "Spin–orbit coupling narrows the gap in r²SCAN little, if at all. In our tests on such compounds of Pb, Bi or Po, that gap was typically 20 to 30% narrower than HSE06's, which may itself be too wide."]}, "run_times": {"this_property": ["r²SCAN+SOC single point with band energies, 3 runs (14 atoms, 72 k-points): from 40 s (bands at 27 k-points) to 3.6 min (bands at 257 k-points) on 16 vCPUs (Intel Xeon), summing to 5.8 min.", "BoltzTraP2, band interpolation and Boltzmann transport (14 atoms, 11 bands, 410 irreducible k-points): 2 s on 4 vCPUs (AMD EPYC).", "BoltzTraP2, band interpolation and search for valleys (14 atoms, 11 bands, 410 irreducible k-points): 2 s on 4 vCPUs (AMD EPYC).", "Together these used 93 vCPU-minutes."]}}